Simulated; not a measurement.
{"title": "Diffusion of Li through TaC, by Ta vacancies", "series": ["Guests in TaC, on the Ta site", "Li in conducting carbides, on a metal's site"], "method": "Plane-wave PAW DFT in our DFT code, in a neutral periodic cell of the ideal crystal, of fixed size, at 0 K, with no zero-point energy or spin–orbit coupling. The learned potential PET-OMat-S 1.0 proposed starting structures, and gives none of the values. r²SCAN relaxed them with quicker settings: a 2×2×2 k-mesh, a smearing of 0.2 eV, coarser grids, larger cores for a host's late metals, and plane waves that fade out around 390 eV. r²SCAN's energies are single points at those structures, on a 5×5×5 mesh (interpolated from a coarser one) with that cutoff at 390 eV and a search for lower electronic and magnetic states, and are extrapolated from a smearing of 0.1 eV to none. PBEsol, RPBE and optB86b-vdW gave single points on the coarse mesh, with spin only where r²SCAN has moments and with those structures stretched to each one's own lattice, and take r²SCAN's correction for the mesh. Tantalum has 13 valence electrons.", "search": "The potential found 26 forms and tried 119 paths between them. r²SCAN then made 16 relaxations, screened the saddles that could matter by single points, and made 2 climbing-image elastic bands, from bent starts. No saddle's vibrations were calculated. The search allows one vacancy, within 5.7 Å of the guest, and at most one host atom on a wrong site, so it leaves out clusters of vacancies. This is diffusion through the perfect lattice, while in a real film grain boundaries are often much faster.", "definitions": "The migration barrier is the highest saddle of the lowest path found on which the guest can travel without end, over the defect's lowest form. The pair has to travel as a whole, so the vacancy must also get round the guest, or leave it and come back. A binding energy is positive where the two attract. The activation energies are the highest saddle over the lone guest on its site, with and without the cost of making the vacancy, and hold at low temperature while few guests are paired. But where a vacancy costs less than the binding energy, most guests on these sites are paired in equilibrium, so the one with equilibrium vacancies counts from the pair, and equals the migration barrier. Clusters aren't allowed for. A guest that prefers another sort of site has to pay that difference too. A removed host atom goes to a reservoir at either of two limits. Each is where the host meets that pure element (body-centred cubic Ta; diamond) or, if that comes first, where the other element's vacancies cost nothing. Each method has its own limits, which are named as in r²SCAN. These are outer bounds, which ignore antisites, the host's other compounds and any that the guest would form. A relaxation volume is by how much the defect would swell a free crystal, and directions are on the conventional cell's three axes.", "known_errors": "Against measurements, the main method's activation energies with equilibrium vacancies, taken at a pure element's chemical potential or midway between the two and not at these records' narrower limits, were 51% off on average (2.25 eV, and at worst 101% too high, for Mo in MoSi₂) for 10 cases in TiC, ZrC, NbC, NiAl, MoSi₂, TiSi₂, CoSi₂ and TiN, and 9 were too high. That misses our mark for the values. The other functionals erred alike. The cell's size and the search's limits explain a part. The rest, which wasn't tested, is probably that real samples are off stoichiometry, and diffuse by clusters of defects or along boundaries. So diffusion in a real film may be many decades faster. The barrier wasn't checked apart from the other terms. In tests, a final mesh 1.6 times as dense moved 9 barriers by 0.01 eV on average (0.4% of their size, and 0.03 eV at most), and 21 vacancies' formation energies by 0.03 eV on average (1.4% of their size, and 0.13 eV at most). Cells of twice the size moved 14 barriers by 0.09 eV on average (3.0% of their size, and 0.39 eV at most), and 12 vacancies' formation energies by 0.07 eV on average (2.3% of their size, and 0.29 eV at most). VASP in our DFT code's place moved 7 barriers by 0.01 eV on average (0.3% of their size, and 0.02 eV at most), and 4 vacancies' formation energies by 0.01 eV on average (0.3% of their size, and 0.02 eV at most). The search can miss a lower path or form. Of 53 routes that a test searched again, twice as hard and with other potentials, 4 ended with a saddle or a resting form over 0.1 eV lower, and 2 with one that much higher, by up to 23% of the barrier. Binding energies are less sure in proportion. The denser mesh moved 7 of them by 0.03 eV on average (9% of their size, and 0.06 eV at most), and the larger cells moved 10 by 0.04 eV (10%, and 0.14 eV at most).", "doubts": ["Some of these results are doubtful; see the notes after them."], "host": {"name": "TaC", "structure": "rock salt", "space_group": "Fm-3m (225)", "r²SCAN lattice constants, Å": [4.462, 4.462, 4.462], "r²SCAN bulk modulus, GPa": 336, "supercell": "128 sites, at least 12.62 Å from their images", "formation energy, eV per atom": {"r²SCAN": -0.74, "PBEsol": -0.68, "RPBE": -0.65, "optB86b-vdW": -0.7}, "r²SCAN mean Bader charges, e": {"Ta": 2.01, "C": -2.01}, "r²SCAN chemical potentials, in eV from the pure elements'": {"Ta-rich (where C vacancies cost nothing)": {"Ta": -0.85, "C": -0.63}, "C-rich": {"Ta": -1.48, "C": 0.0}}}, "values": {"migration barrier, eV": {"r²SCAN": 4.67, "PBEsol": 4.9, "RPBE": 4.53, "optB86b-vdW": 4.74}, "vacancy's formation energy, eV": {"against pure Ta": {"r²SCAN": 3.47, "PBEsol": 4.17, "RPBE": 3.37, "optB86b-vdW": 3.87}, "Ta-rich (where C vacancies cost nothing)": {"r²SCAN": 2.62, "PBEsol": 3.23, "RPBE": 2.48, "optB86b-vdW": 3.07}, "C-rich": {"r²SCAN": 1.99, "PBEsol": 2.81, "RPBE": 2.07, "optB86b-vdW": 2.47}}, "activation energy with equilibrium vacancies, eV": {"Ta-rich (where C vacancies cost nothing)": {"r²SCAN": 7.51, "PBEsol": 8.33, "RPBE": 7.23, "optB86b-vdW": 8.01}, "C-rich": {"r²SCAN": 6.88, "PBEsol": 7.91, "RPBE": 6.82, "optB86b-vdW": 7.41}}, "binding energy of the lowest pair, eV": {"r²SCAN": -0.21, "PBEsol": -0.2, "RPBE": -0.22, "optB86b-vdW": -0.21}, "activation energy at a fixed concentration of vacancies, eV": {"r²SCAN": 4.89, "PBEsol": 5.1, "RPBE": 4.75, "optB86b-vdW": 4.94}, "r²SCAN binding energy of a pair 5.46 Å apart, eV": -0.21, "the path's highest hop that moves the guest": {"in which": "the guest moves 2.95 Å", "its top over the lowest pair, eV": {"r²SCAN": 2.07, "PBEsol": 2.08, "RPBE": 1.94, "optB86b-vdW": 2.05}}, "directions": "That barrier is for travel in all three dimensions.", "agreement": "r²SCAN, PBEsol, RPBE and optB86b-vdW put the migration barrier from 4.53 to 4.90 eV, a spread of 8% of r²SCAN's value."}, "rates": {"about": "Each is log₁₀ of a rate in s⁻¹, as ν exp(−E/kT) with that functional's energy. ν is 3.4 THz, the frequency in a sine-shaped well of the limiting hop's r²SCAN height, length and mass. That leaves out the entropy and the number of equivalent hops, which can add two or more decades, and an error of 0.1 eV is 0.75 decades at 400 °C.", "one pair's passages over the highest saddle": {"100 °C": {"r²SCAN": -50.5, "PBEsol": -53.6, "RPBE": -48.7, "optB86b-vdW": -51.4}, "400 °C": {"r²SCAN": -22.4, "PBEsol": -24.1, "RPBE": -21.4, "optB86b-vdW": -22.9}, "800 °C": {"r²SCAN": -9.4, "PBEsol": -10.5, "RPBE": -8.8, "optB86b-vdW": -9.7}}}, "the lowest form, in r²SCAN": {"form": "The guest is on a site of Ta, 0.01 Å from its centre. Empty site: Ta (5.5 Å from the guest).", "guest's nearest atoms' distances, Å": {"C": [2.26, 2.26, 2.26, 2.27, 2.28, 2.28]}, "guest's Bader charge, e": 0.88, "guest's Bader volume, Å³": 2.8, "guest's moment, μB": 0.0, "relaxation volume, Å³": -3.9, "atoms around the guest (x y z from it, Å)": "C -0.01 -0.01 2.26; C 2.26 -0.01 0.00; C -0.01 2.26 0.00; C -0.01 -0.01 -2.27; C -0.01 -2.28 -0.01; C -2.28 -0.01 -0.01; Ta 2.19 2.19 -0.05; Ta 0.00 2.18 -2.20; Ta 2.18 0.00 -2.20; Ta 2.18 -2.20 0.00; Ta -2.20 2.18 0.00; Ta -2.19 -0.01 2.20; Ta -0.01 -2.19 2.20; Ta -0.02 -2.20 -2.21; Ta -2.20 -0.01 -2.21; Ta -2.21 -2.21 -0.01; Ta 2.19 0.04 2.24; Ta 0.04 2.19 2.24"}, "the highest saddle, in r²SCAN": {"on a hop in which": "an atom of Ta moves 2.97 Å", "that atom's nearest atoms' distances, Å": {"C": [1.95, 2.01, 2.09, 2.25], "Li": [2.54]}, "guest's nearest atoms' distances, Å": {"C": [2.02, 2.1, 2.15, 2.33, 2.46], "Ta": [2.54]}, "guest's Bader charge, e": 0.86, "guest's Bader volume, Å³": 2.7, "guest's moment, μB": 0.0, "relaxation volume, Å³": 2.4, "atoms around the guest (x y z from it, Å)": "C -0.13 0.21 -2.01; C -0.13 -2.08 0.28; C 2.13 0.20 0.27; C -2.28 0.33 0.36; C -0.21 2.44 0.26; Ta -1.00 1.38 1.88; C 0.08 -0.03 2.69; Ta -0.15 -2.02 -1.95; Ta 2.07 0.21 -1.94; Ta 2.06 -1.99 0.27; Ta -2.32 -1.93 0.36; Ta -2.33 0.22 -1.94; Ta -0.12 2.43 -1.95; Ta 2.04 2.38 0.35; Ta -0.18 -2.06 2.51; Ta 2.12 0.24 2.49"}, "path": {"about": "Energies here are r²SCAN's with the quicker settings, over form A, which is the lowest with the final ones. These hops can be repeated without end, and each round advances the guest by 1.58 Å along [1 0 -1] on average.", "forms": {"A": {"energy, eV": 0.0, "form": "The guest is on a site of Ta, 0.01 Å from its centre. Empty site: Ta (5.5 Å from the guest)."}, "B": {"energy, eV": 0.68, "form": "The guest is on a site of Ta, 0.1 Å from its centre. Empty site: Ta (3.1 Å from the guest)."}}, "hops": [{"from": "B", "to": "B", "in which": "an atom of Ta moves 2.97 Å", "top, eV": 4.58}, {"from": "B", "to": "B", "in which": "the guest moves 2.95 Å", "top, eV": 2.04}]}, "notes_on_the_results": {"doubts": ["With the final settings the lowest pair has forces of up to 0.26 eV/Å, so its energy may be a little high.", "In r²SCAN the guest and a vacancy on the Ta sites still repel by 0.21 eV when 5.46 Å apart. If that comes from the cell's size, that site's solution, binding and activation energies are off by up to as much."]}, "run_times": ["r²SCAN relaxation of the perfect supercell, in our DFT code (128 atoms): 65 s on 16 vCPUs (AMD EPYC).", "r²SCAN single points at the full cutoff, on the fine mesh with a search for lower electronic states, and on the coarse mesh, in our DFT code, 6 runs (127 to 128 atoms): 446 to 1,894 s each on 16 vCPUs (AMD EPYC, AMD EPYC 9755, Intel Xeon).", "single points in PBEsol, RPBE, optB86b-vdW, in our DFT code, 4 runs (127 to 128 atoms): 100 to 660 s each on 8 vCPUs (AMD EPYC, Intel Xeon).", "relaxations of a reference crystal or molecule in each functional, in our DFT code, 8 runs (1 to 8 atoms): 4 to 13 s each on 8 vCPUs (AMD EPYC).", "a search for forms and paths with the learned potential PET-OMat-S 1.0, which only proposes structures (127 atoms): 1,162 s on 8 vCPUs (AMD EPYC).", "a stretch of the search for the lowest path, which is many r²SCAN relaxations and elastic bands, in our DFT code (127 atoms): 1,458 s on 16 vCPUs (AMD EPYC).", "a search for single sites' forms with the learned potential PET-OMat-S 1.0, which only proposes structures, 2 runs (127 to 128 atoms): 51 to 352 s each on 4 vCPUs (AMD EPYC, Intel Xeon).", "r²SCAN relaxations of one site, in our DFT code, 2 runs (127 to 128 atoms): 74 to 320 s each on 8 vCPUs (AMD EPYC)."]}